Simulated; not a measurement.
{"formula": "Ca5VO6", "space_group": "C2/m", "property": "magnetic ground state among collinear orders", "method": {"name": "r²SCAN+U (U = 1 eV on V)", "program": "dft", "known_error": "On oxides and halides with a U in our tests, it told rightly whether a magnet has a net moment or is an antiferromagnet in 158 of 184, missed measured ordered moments by 0.3 μB on average, and gave an order to 10 of 11 that really have none."}, "notes": ["The moments are spins alone, and a site's is that within a sphere whose radius is about 0.4 of its atom's shortest bond.", "In our tests on oxides, the gap in r²SCAN with a U missed measured ones by 0.5 eV on average, and was about as often too wide as too narrow."], "caution": "Some of these results are doubtful; see the notes after them.", "values": {"magnetic_order": "antiferromagnetic", "kind_of_order_is_decided_in_this_method": true, "net_moment_μB_per_formula_unit": 0.0, "site_moments_μB": {"V": [2.3, -2.3]}, "list_of_orders": [{"order": "the ground state's order (spins opposed in 3/4 of the V–V pairs at 5.77 Å and all at 6.66 Å)", "energy_meV_per_magnetic_atom": -6.4}, {"order": "spins opposed in 3/4 of the V–V pairs at 5.77 Å and none at 6.66 Å", "energy_meV_per_magnetic_atom": -5.6}, {"order": "spins opposed in half of the V–V pairs at 5.77 Å and all at 6.66 Å", "energy_meV_per_magnetic_atom": -5.5}, {"order": "spins opposed in half of the V–V pairs at 5.77 Å and none at 6.66 Å", "energy_meV_per_magnetic_atom": -4.8}, {"order": "parallel spins", "energy_meV_per_magnetic_atom": 0}]}, "structure": {"cell": {"a": 5.771, "b": 9.993, "c": 5.762, "beta": 109.48}, "sites": [["Ca", "2a", 0, 0, 0], ["Ca", "4g", 0, 0.3354, 0], ["Ca", "4h", 0, 0.167, 0.5], ["V", "2d", 0, 0.5, 0.5], ["O", "4i", 0.259, 0, 0.7425], ["O", "8j", 0.2426, 0.339, 0.7447]], "relaxed_in": "r²SCAN+U (U = 1 eV on V)", "starting_structure": "a calculated one from the Alexandria database"}, "ground_state": {"method": "r²SCAN+U", "program": "dft", "energy_above_hull_meV_per_atom": 28}, "notes_on_the_results": {"notes": ["By their coarse meshes of k-points, the list's energies can be several meV off.", "The lowest calculated mixture of competing phases rests on the fitted energy of V, with which that metal's compounds are usually off by 0.1 eV for each of its atoms, and seldom by over 0.3. Alloys and other metal-rich compounds of V are left out in r²SCAN+U, and one of them might lower the mixture.", "Spins are opposed in 3/4 of the V–V pairs at 5.77 Å and in all at 6.66 Å.", "This is the lowest state found from seven collinear starts. The list's distances and energies, per V, are from rougher runs with fewer k-points, on the structure relaxed from parallel spins. With the full k-points, and relaxed only where that promised a gain, this state lies 6.4 meV per V below parallel spins. The list leaves out further states, from −4.5 up."]}}